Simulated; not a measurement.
{"material": "amorphous SiO₂/largely crystalline HfO₂ with an oxide layer of 50% Mg and 50% Sc", "family": "dipole layers between amorphous silica and largely crystalline hafnia", "design": {"dopant": "Sc", "codopant": "Mg", "share": 50}, "added_cations_1e14_per_cm2": {"Mg": 3.63, "Sc": 3.63}, "method": "Learned potentials made this structure. NEP89 quenched the two films, and PET-MAD relaxed them, and then, with every mass set to 25 u, melted the middle of the stack at 5000 K, held it at 3200 K for 4.5 ps, cooled it to 1400 K in 9 ps and then to 100 K, and relaxed it. r²SCAN at 500 eV (PAW, Γ point, dipole correction) then relaxed it for up to 12 steps, towards 0.12 eV/Å. Atoms tagged 0 stayed where the potentials put them, and those tagged 2 moved as one body. The undoped stacks' and crystalline oxides' values were calculated beforehand in the DFT code, with the same PAW files. A threshold shift is the vacuum step of a blank, which is the same stack with a layer of HfO₂, less this stack's.", "check_against_measurements": "This method missed its check: for six elements, differences between mean shifts were 0.32 V off, where 0.25 was allowed and predicting no change gives 0.44. That supports a large change's direction, and not its size. The other quantities are unchecked. Measured with Sc alone, in other stacks: −0.05 V for a whole film of its oxide, with fixed charge taken out (Adachi et al., ECS Transactions 11(4), 157, 2007).", "limits": "There is no silicon channel, gate metal or fixed charge, and the layer was put at the interface by hand. The potentials have no explicit long-range electrostatics. PET-MAD's energies favour large dipoles more than r²SCAN's do, so it probably exaggerates differences between layers. The slab's free faces can set its gap. The melt's height is fixed by an assumed volume for each oxide, which the added thickness mostly repeats.", "note": "This is one small glass. Its step scatters from glass to glass by 0.6 to 1.2 V, depending on the layer, so only the mean of many is a prediction. A state's shares are as the DFT code divides it among the atoms, and another division would give other shares.", "zero_of_the_shifts": "The blank only adds HfO₂ to HfO₂, which should shift nothing, yet its vacuum step lies 0.26 ± 0.05 V from that of the stack with no layer, for an unknown cause. So the zero of these shifts is unsure by about that much, and those from the blank were mostly more negative than the measured ones.", "threshold_shift_of_all_cells_V": {"mean": -0.277, "standard_error": 0.072, "cells": 128, "mean_from_the_stack_with_no_layer": -0.012}, "r2SCAN": {"vacuum_step_hafnia_less_silica_eV": -1.342, "slab_gap_eV": 4.032, "highest_filled_state_shares": {"O": 0.94, "Si": 0.04, "Hf": 0.0, "Mg": 0.01, "Sc": 0.0}, "lowest_empty_state_shares": {"O": 0.37, "Si": 0.0, "Hf": 0.5, "Mg": 0.0, "Sc": 0.13}, "threshold_shift_V": 0.568, "largest_force_left_eV_per_angstrom": 0.455, "dopants": {"Mg": {"effective_coordination_number": 3.75, "oxygen_bond_angstrom": 2.015, "share_of_its_oxygens_on_Si": 0.73, "share_of_its_oxygens_on_Hf": 0.53}, "Sc": {"effective_coordination_number": 4.62, "oxygen_bond_angstrom": 2.07, "share_of_its_oxygens_on_Si": 0.62, "share_of_its_oxygens_on_Hf": 0.52}}, "Si_O_Si_bridges": 34, "oxygens_on_one_Si": 28, "O_O_bonds": 0}, "structure_from_the_learned_potentials": {"cell_angstrom": [10.5, 10.5, 28.0], "elements": "O O O O O O Si O O O O Si O Si O O O O O O Si Si O O O Si O O Si Si O O Si O O O Si Si O O O Si O Si O Si O O O O O Si Si Si O O Si Si O Si O Si O Si O O O Si O O O Si O O O Hf O O O Hf Hf Hf O O O Hf Hf O O O O O O O O O O O Hf O O Hf O Hf O Hf O O Hf Hf O O Hf O O Hf Hf Hf O O O O O Hf Hf Hf O O O O O O Hf O O O Hf Hf O O Hf Hf O O Mg Sc Mg O O O Sc O Sc O Mg O Mg O Sc O O O", "tags": "100011010110110101000100011010111101001101001011100110001101101100100010121122221211212212122221111112212112212121122112222121111212211211122212111111111111111111", "positions_angstrom": [[1.514, 4.412, 18.552], [0.661, 9.747, 8.019], [6.392, 0.08, 5.754], [7.056, 6.276, 7.644], [3.56, 3.861, 12.243], [6.758, 4.259, 9.69], [3.548, 4.322, 8.266], [8.889, 8.679, 9.775], [1.014, 5.761, 5.396], [2.316, 6.141, 13.292], [6.618, 8.802, 12.894], [2.032, 4.522, 5.695], [4.158, 8.675, 11.935], [7.284, 9.089, 9.652], [0.21, 8.219, 5.901], [8.401, 2.239, 9.366], [8.786, 9.761, 6.744], [3.64, 5.262, 9.523], [6.623, 9.384, 8.168], [3.448, 2.837, 8.913], [7.683, 5.137, 8.574], [3.698, 9.973, 12.783], [4.848, 4.446, 7.296], [6.923, 8.059, 5.818], [3.56, 4.6, 5.043], [10.391, 5.8, 9.304], [5.495, 6.398, 12.257], [0.083, 6.417, 7.807], [1.46, 10.478, 9.238], [8.781, 2.547, 7.768], [6.299, 8.006, 10.355], [0.782, 7.867, 15.176], [5.819, 0.784, 15.552], [5.843, 9.665, 15.536], [0.452, 0.403, 5.64], [7.067, 1.204, 14.523], [10.4, 6.648, 6.197], [6.131, 1.59, 6.321], [0.576, 4.433, 9.608], [9.349, 9.765, 15.81], [1.228, 3.154, 5.246], [9.707, 8.193, 15.693], [7.602, 1.926, 6.88], [0.953, 1.858, 6.207], [0.409, 6.963, 10.341], [5.069, 4.354, 5.69], [8.769, 5.81, 9.557], [7.198, 10.424, 10.54], [8.594, 3.589, 11.648], [2.431, 1.623, 6.816], [10.278, 2.245, 7.261], [2.911, 4.664, 13.56], [7.552, 3.042, 10.551], [3.51, 1.493, 8.008], [5.62, 2.829, 5.369], [5.017, 1.381, 7.475], [4.259, 5.565, 15.884], [9.834, 3.668, 12.679], [8.871, 6.285, 5.711], [5.647, 7.919, 11.859], [1.023, 1.356, 9.949], [7.275, 6.494, 6.052], [3.202, 9.538, 14.328], [10.232, 8.386, 10.671], [2.263, 4.556, 7.307], [8.531, 4.134, 7.636], [6.463, 2.294, 11.542], [10.399, 9.663, 6.573], [6.222, 5.468, 5.297], [3.064, 0.186, 8.818], [9.502, 3.085, 14.218], [7.186, 9.444, 6.633], [4.168, 3.429, 18.962], [4.073, 10.294, 22.945], [4.669, 9.145, 18.601], [9.044, 2.51, 18.728], [9.31, 2.647, 20.943], [7.57, 7.853, 22.899], [7.575, 10.296, 22.948], [5.821, 3.894, 22.527], [5.666, 4.554, 18.861], [7.572, 1.236, 21.422], [0.949, 9.508, 10.468], [7.639, 1.329, 19.32], [4.071, 2.601, 22.894], [7.043, 0.315, 12.419], [4.076, 6.481, 21.421], [9.323, 0.117, 21.134], [3.657, 0.875, 19.218], [4.07, 5.044, 22.953], [9.709, 7.538, 17.218], [2.316, 2.64, 20.942], [0.576, 5.04, 22.957], [9.318, 7.894, 20.942], [5.825, 0.118, 21.13], [6.026, 1.272, 17.059], [2.456, 0.421, 12.39], [9.51, 2.144, 16.712], [2.782, 8.1, 15.809], [7.631, 6.546, 19.326], [7.773, 4.048, 18.399], [5.825, 9.146, 22.52], [5.818, 2.644, 20.939], [2.34, 2.652, 18.793], [7.571, 5.045, 22.957], [2.543, 0.915, 15.391], [0.575, 9.583, 19.043], [0.566, 2.598, 22.898], [9.32, 3.895, 22.532], [6.111, 7.729, 18.621], [5.824, 5.365, 21.137], [10.206, 5.021, 16.601], [7.572, 6.484, 21.427], [2.327, 7.802, 17.774], [6.906, 7.139, 16.868], [2.326, 9.143, 22.52], [0.576, 6.478, 21.425], [9.452, 8.513, 19.028], [0.717, 1.085, 14.613], [2.332, 7.89, 20.935], [7.565, 2.602, 22.9], [4.08, 7.851, 22.893], [9.324, 5.368, 21.145], [1.098, 6.083, 17.721], [4.072, 1.232, 21.42], [0.428, 3.388, 15.728], [1.972, 2.314, 16.748], [7.504, 9.253, 18.821], [4.26, 4.668, 14.527], [0.581, 7.849, 22.892], [10.157, 5.207, 12.912], [2.324, 5.362, 21.135], [9.323, 9.147, 22.525], [0.486, 1.814, 19.28], [5.271, 4.914, 16.928], [0.574, 10.29, 22.95], [9.167, 1.03, 14.911], [2.586, 9.517, 18.902], [4.692, 6.307, 19.199], [2.321, 0.114, 21.131], [0.572, 1.23, 21.424], [2.322, 3.894, 22.527], [0.532, 2.734, 12.086], [5.825, 7.893, 20.935], [8.363, 5.806, 17.491], [0.432, 6.892, 13.218], [4.684, 5.158, 11.068], [10.134, 8.478, 12.272], [4.448, 1.555, 14.956], [8.669, 7.459, 14.734], [0.545, 0.718, 12.009], [2.676, 5.871, 16.262], [6.609, 7.935, 15.054], [1.848, 3.726, 14.371], [4.813, 2.436, 12.948], [4.986, 0.485, 12.707], [1.643, 3.174, 10.446], [2.596, 10.014, 16.793], [5.868, 0.335, 18.74], [9.041, 0.597, 12.884], [0.242, 6.771, 19.358], [4.603, 7.152, 15.467]]}, "structure_after_r2SCAN": {"cell_angstrom": [10.5, 10.5, 28.0], "elements": "O O O O O O Si O O O O Si O Si O O O O O O Si Si O O O Si O O Si Si O O Si O O O Si Si O O O Si O Si O Si O O O O O Si Si Si O O Si Si O Si O Si O Si O O O Si O O O Si O O O Hf O O O Hf Hf Hf O O O Hf Hf O O O O O O O O O O O Hf O O Hf O Hf O Hf O O Hf Hf O O Hf O O Hf Hf Hf O O O O O Hf Hf Hf O O O O O O Hf O O O Hf Hf O O Hf Hf O O Mg Sc Mg O O O Sc O Sc O Mg O Mg O Sc O O O", "tags": "100011010110110101000100011010111101001101001011100110001101101100100010121122221211212212122221111112212112212121122112222121111212211211122212111111111111111111", "positions_angstrom": [[1.302, 4.182, 17.764], [0.661, 9.747, 8.019], [6.392, 0.08, 5.754], [7.056, 6.276, 7.644], [3.493, 3.735, 11.961], [6.736, 4.28, 9.677], [3.548, 4.322, 8.266], [8.982, 8.664, 9.615], [1.014, 5.761, 5.396], [2.37, 6.039, 12.988], [6.561, 8.809, 12.741], [2.032, 4.522, 5.695], [4.176, 8.7, 11.548], [7.374, 9.045, 9.576], [0.21, 8.219, 5.901], [8.411, 2.255, 9.357], [8.786, 9.761, 6.744], [3.661, 5.305, 9.479], [6.623, 9.384, 8.168], [3.448, 2.837, 8.913], [7.683, 5.137, 8.574], [3.748, 9.956, 12.486], [4.848, 4.446, 7.296], [6.923, 8.059, 5.818], [3.56, 4.6, 5.043], [10.405, 5.787, 9.3], [5.446, 6.415, 12.163], [0.083, 6.417, 7.807], [1.472, 10.488, 9.212], [8.781, 2.547, 7.768], [6.46, 7.899, 10.258], [0.803, 7.809, 14.837], [5.822, 0.794, 15.342], [5.842, 9.674, 15.432], [0.452, 0.403, 5.64], [7.103, 1.162, 14.35], [10.4, 6.648, 6.197], [6.131, 1.59, 6.321], [0.643, 4.455, 9.617], [9.431, 9.765, 15.56], [1.228, 3.154, 5.246], [9.736, 8.192, 15.352], [7.602, 1.926, 6.88], [0.953, 1.858, 6.207], [0.394, 6.961, 10.381], [5.069, 4.354, 5.69], [8.785, 5.786, 9.561], [7.308, 10.389, 10.428], [8.546, 3.625, 11.632], [2.431, 1.623, 6.816], [10.278, 2.245, 7.261], [2.899, 4.549, 13.288], [7.551, 3.058, 10.515], [3.51, 1.493, 8.008], [5.62, 2.829, 5.369], [5.017, 1.381, 7.475], [4.289, 5.498, 15.529], [9.846, 3.676, 12.588], [8.871, 6.285, 5.711], [5.647, 7.904, 11.678], [1.004, 1.361, 9.882], [7.275, 6.494, 6.052], [3.286, 9.408, 13.986], [10.257, 8.444, 10.602], [2.263, 4.556, 7.307], [8.531, 4.134, 7.636], [6.452, 2.275, 11.442], [10.399, 9.663, 6.573], [6.222, 5.468, 5.297], [3.064, 0.186, 8.818], [9.577, 3.088, 14.116], [7.186, 9.444, 6.633], [4.096, 3.57, 18.728], [4.179, 10.323, 22.583], [4.727, 9.153, 18.314], [9.135, 2.582, 18.443], [9.415, 2.677, 20.581], [7.675, 7.883, 22.537], [7.681, 10.326, 22.585], [5.926, 3.924, 22.165], [5.696, 4.527, 18.501], [7.678, 1.266, 21.06], [1.048, 9.475, 10.427], [7.738, 1.374, 18.967], [4.176, 2.63, 22.532], [7.078, 0.315, 12.273], [4.181, 6.511, 21.059], [9.428, 0.147, 20.771], [3.716, 0.911, 18.819], [4.175, 5.074, 22.591], [9.791, 7.538, 16.884], [2.421, 2.67, 20.58], [0.681, 5.07, 22.595], [9.423, 7.924, 20.58], [5.93, 0.148, 20.768], [6.006, 1.418, 16.804], [2.549, 0.529, 12.284], [9.649, 2.145, 16.493], [2.819, 8.027, 15.46], [7.824, 6.686, 18.973], [7.824, 4.093, 18.105], [5.93, 9.176, 22.157], [5.924, 2.674, 20.577], [2.412, 2.583, 18.405], [7.676, 5.075, 22.595], [2.556, 0.816, 14.963], [0.633, 9.524, 18.686], [0.671, 2.628, 22.536], [9.425, 3.925, 22.17], [6.181, 7.754, 18.298], [5.93, 5.395, 20.775], [10.123, 5.138, 16.168], [7.678, 6.514, 21.065], [2.398, 7.742, 17.434], [6.881, 7.071, 16.572], [2.432, 9.172, 22.158], [0.682, 6.508, 21.063], [9.463, 8.505, 18.66], [0.71, 0.926, 14.231], [2.437, 7.92, 20.573], [7.67, 2.632, 22.538], [4.185, 7.881, 22.531], [9.429, 5.398, 20.783], [1.061, 6.108, 17.311], [4.178, 1.262, 21.058], [0.554, 3.453, 15.646], [2.08, 2.116, 16.407], [7.558, 9.321, 18.427], [4.287, 4.563, 14.194], [0.686, 7.879, 22.53], [10.182, 5.216, 12.789], [2.43, 5.392, 20.773], [9.429, 9.177, 22.163], [0.596, 1.78, 18.974], [5.285, 4.826, 16.574], [0.679, 10.319, 22.588], [9.209, 1.058, 14.72], [2.636, 9.497, 18.498], [4.806, 6.311, 18.839], [2.426, 0.144, 20.769], [0.677, 1.26, 21.062], [2.427, 3.924, 22.165], [0.513, 2.741, 11.962], [5.931, 7.923, 20.573], [8.377, 5.813, 17.089], [0.543, 6.842, 12.828], [4.778, 5.108, 10.952], [10.134, 8.563, 12.19], [4.47, 1.505, 14.658], [8.592, 7.507, 14.49], [0.537, 0.734, 11.967], [2.705, 5.805, 15.91], [6.603, 7.945, 14.786], [1.885, 3.618, 14.148], [4.777, 2.364, 12.718], [5.038, 0.437, 12.446], [1.726, 3.157, 10.418], [2.647, 9.932, 16.402], [5.967, 0.326, 18.397], [9.049, 0.665, 12.702], [0.353, 6.694, 19.008], [4.637, 7.074, 15.116]]}, "run_times": ["melt and quench of 2 cells with the learned potential PET-MAD, 64 runs (162 atoms): 2,001 to 4,975 s each on 4 vCPUs (AMD EPYC, Intel Xeon).", "r²SCAN relaxation, 128 runs (162 atoms): 108 to 693 s each on 16 vCPUs (AMD EPYC, Intel Xeon).", "HSE06 single point, 4 runs (162 atoms): 415 to 692 s each on 16 vCPUs (AMD EPYC)."]}